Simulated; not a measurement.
{"material": "amorphous Al₆₄B₂₁Zr₁₅ oxynitride with 14% N", "family": "silicate glasses and oxynitrides", "design": {"base": "Al", "second": "B", "second_percent": 21, "third": "Zr", "third_percent": 15, "fourth": null, "fourth_percent": 0, "nitrogen": 14}, "nominal_atomic_percent": {"Al": 25.89, "B": 8.5, "N": 8.34, "O": 51.21, "Zr": 6.07}, "method": "One cell of this glass, which learned potentials quenched from the melt and DFT then relaxed. One cell's values scatter about the glass's. Springs kept the hot anions from pairing. So fast a quench leaves more disorder than a real glass has, and the composition may really crystallise or unmix. VASP then calculated the cells in r²SCAN+rVV10 at one k-point, without spin. A cell counts as relaxed if no force is over 0.15 eV/Å. A learned potential proposes how the ions follow a strain or a field, and directions in which it slides are pinned. That can leave one cell's modulus a fifth too high. The moduli are Voigt's averages, an upper bound. Neighbours are counted within 1.32 times the cation's usual distance to its three nearest anions, and their means are over the cations. The mean bond length averages each kind of bond's median. The formation energy is from the elements' crystals and molecules, whose runs had their own cutoff and k-meshes, with no correction. The electrons' responses are plain r²SCAN's. The spectrum is of independent electrons on a finer mesh, with the empty bands raised by HSE06's shift. Tauc's line is fitted where α is 30,000 to 200,000 per cm, and no gap is given where it ends well below the cells' lowest transitions. The index is at 633 nm, from ε∞ in a finite field, with that spectrum's dispersion.", "check_against_measurements": {"summary": "Against measurements on dense films and bulk glasses of oxides and oxynitrides, this method's mean error, and its root-mean-square error in a change, were: density 1% low and 5% (45 cases); Young's modulus 18% low and 21% (29 cases); index 1% high and 3% (34 cases); dielectric constant κ 3% low and 37% (76 cases); Tauc gap 13% low and 23% (31 cases, and 1 with no value). Over amorphous materials of all sorts, they were 1% high and 2% for 50 bond lengths, and 1% high and 13% for 53 coordination numbers. No formation energy or thermal conductivity was compared.", "properties": {"density": {"bar": "met", "least_change_taken_as_resolved": "12%"}, "Young's modulus": {"bar": "missed, with an error in a change of 21% (23% among films), against a bar of 11% and 64% for predicting no change", "least_change_taken_as_resolved": "26%"}, "refractive index": {"bar": "missed, with an error in a change of 4.1% among films, against a bar of 3.5% and 19% for predicting no change", "least_change_taken_as_resolved": "7%"}, "dielectric constant κ": {"bar": "missed, with an error in a change of 37% (45% among films), against a bar of 15% and 90% for predicting no change", "least_change_taken_as_resolved": "57%"}, "Tauc gap": {"bar": "missed, with an error in a change of 23%, against a bar of 9% and 39% for predicting no change", "least_change_taken_as_resolved": "26%"}, "mean bond length": {"bar": "missed, with an error in a change of 2.7% among films, against a bar of 2% and 22% for predicting no change", "least_change_taken_as_resolved": "4%"}, "mean coordination number": {"bar": "missed, with an error in a change of 13% (15% among films), against a bar of 10% and 69% for predicting no change", "least_change_taken_as_resolved": "17%"}}}, "caution": "Some of these results are doubtful; see the notes after them.", "atoms_in_the_cell": {"Al": 25, "B": 9, "N": 8, "O": 51, "Zr": 6}, "density_g_per_cm3": 3.254, "youngs_modulus_gpa": 117.088, "mean_coordination": 4.35, "mean_bond_length_angstrom": 1.816, "formation_energy_ev_per_atom": -2.832, "static_dielectric_constant": 8.58, "refractive_index": 1.775, "tauc_gap_ev": 4.529, "bulk_modulus_gpa": 99.078, "shear_modulus_gpa": 44.929, "electronic_dielectric_constant": 3.077, "hse06_gap_between_levels_at_gamma_ev": 4.637, "failures": [], "structure_from_the_learned_potential": {"cubic_cell_side_angstrom": 10.504, "positions_angstrom": {"Al": [[4.507, 9.898, 4.153], [2.528, 5.914, 0.728], [3.514, 8.778, 1.368], [3.351, 2.683, 0.408], [6.259, 1.214, 7.763], [2.956, 10.416, 9.412], [3.96, 4.608, 6.284], [3.392, 2.193, 7.854], [7.266, 10.328, 3.488], [6.396, 4.246, 4.143], [1.646, 1.878, 2.847], [0.387, 7.373, 1.189], [3.393, 0.081, 6.48], [6.238, 4.046, 0.729], [7.84, 1.957, 5.646], [6.639, 6.313, 7.475], [5.55, 9.16, 7.293], [5.159, 2.056, 2.347], [1.001, 0.997, 5.806], [0.433, 0.62, 0.864], [3.637, 7.358, 8.201], [0.733, 4.14, 5.041], [6.082, 7.44, 10.154], [2.159, 4.87, 8.789], [9.868, 5.821, 7.746]], "B": [[4.945, 6.274, 1.22], [7.782, 7.006, 4.867], [10.442, 3.171, 7.382], [4.891, 2.115, 5.23], [8.637, 4.666, 4.359], [2.41, 6.38, 5.518], [7.874, 4.727, 9.341], [9.084, 8.524, 3.108], [5.774, 3.862, 8.225]], "N": [[9.671, 10.016, 7.909], [6.092, 5.811, 0.556], [5.464, 7.632, 8.337], [8.144, 5.682, 8.37], [8.585, 8.049, 4.335], [0.051, 4.399, 6.734], [7.57, 5.644, 4.412], [5.509, 4.878, 7.306]], "O": [[8.208, 0.446, 4.848], [5.151, 2.625, 8.24], [5.086, 2.715, 0.592], [7.029, 10.018, 7.092], [0.747, 5.623, 1.267], [4.443, 9.299, 5.873], [1.162, 2.443, 4.474], [3.904, 10.046, 0.307], [7.85, 2.166, 7.39], [6.704, 3.93, 9.329], [0.517, 5.422, 9.108], [8.485, 9.55, 2.405], [6.084, 1.736, 5.898], [3.223, 2.202, 2.12], [0.104, 9.975, 5.303], [7.293, 7.367, 6.162], [3.79, 1.875, 6.095], [2.621, 8.818, 8.355], [6.181, 3.606, 2.531], [10.123, 7.938, 10.289], [0.675, 2.41, 1.328], [2.359, 4.121, 10.445], [7.108, 0.897, 9.372], [3.26, 6.43, 6.651], [3.898, 5.58, 1.755], [10.435, 2.924, 8.807], [2.977, 1.734, 9.516], [2.436, 0.073, 4.946], [7.235, 8.655, 10.45], [4.807, 7.666, 0.974], [2.356, 5.041, 5.1], [1.239, 10.301, 10.057], [1.034, 0.217, 2.492], [10.147, 7.493, 7.23], [7.99, 3.369, 4.604], [9.312, 0.772, 0.227], [4.783, 1.295, 3.987], [10.368, 8.137, 2.672], [2.128, 7.683, 1.118], [8.591, 4.341, 10.503], [3.314, 9.163, 3.067], [4.89, 3.661, 4.931], [4.591, 0.127, 7.973], [6.0, 9.241, 3.714], [2.858, 3.87, 7.558], [3.03, 6.261, 9.435], [10.252, 1.967, 6.685], [1.832, 7.416, 4.938], [9.935, 4.756, 4.045], [2.053, 0.841, 7.363], [6.581, 0.88, 2.141]], "Zr": [[1.383, 9.113, 3.94], [8.762, 9.196, 6.211], [0.06, 4.039, 0.176], [7.472, 10.42, 0.553], [0.441, 8.723, 8.719], [9.123, 1.23, 8.642]]}}, "structure_relaxed_by_dft": {"cubic_cell_side_angstrom": 10.467, "positions_angstrom": {"Al": [[4.456, 9.851, 4.148], [2.523, 5.883, 0.724], [3.512, 8.742, 1.367], [3.358, 2.692, 0.399], [6.233, 1.216, 7.741], [2.981, 10.386, 9.389], [3.939, 4.592, 6.243], [3.363, 2.179, 7.816], [7.22, 10.274, 3.472], [6.369, 4.219, 4.137], [1.651, 1.885, 2.841], [0.388, 7.353, 1.153], [3.363, 0.025, 6.497], [6.303, 4.004, 0.728], [7.815, 1.94, 5.621], [6.621, 6.297, 7.452], [5.553, 9.115, 7.28], [5.142, 2.049, 2.331], [1.002, 0.997, 5.791], [0.439, 0.632, 0.859], [3.639, 7.318, 8.173], [0.735, 4.139, 5.015], [6.086, 7.398, 10.134], [2.132, 4.843, 8.757], [9.84, 5.823, 7.731]], "B": [[4.943, 6.232, 1.228], [7.752, 6.992, 4.837], [10.403, 3.186, 7.353], [4.854, 2.084, 5.205], [8.604, 4.658, 4.336], [2.394, 6.364, 5.501], [7.824, 4.721, 9.322], [9.041, 8.482, 3.072], [5.744, 3.853, 8.165]], "N": [[9.637, 9.99, 7.887], [6.1, 5.777, 0.584], [5.462, 7.593, 8.325], [8.125, 5.681, 8.368], [8.554, 8.021, 4.304], [0.057, 4.413, 6.707], [7.527, 5.632, 4.389], [5.496, 4.869, 7.246]], "O": [[8.173, 0.428, 4.82], [5.117, 2.617, 8.185], [5.092, 2.713, 0.579], [7.01, 10.002, 7.083], [0.745, 5.61, 1.279], [4.448, 9.242, 5.867], [1.175, 2.436, 4.474], [3.917, 10.035, 0.336], [7.819, 2.17, 7.362], [6.661, 3.924, 9.273], [0.503, 5.424, 9.099], [8.439, 9.51, 2.377], [6.061, 1.724, 5.865], [3.223, 2.209, 2.109], [0.101, 9.95, 5.281], [7.262, 7.358, 6.144], [3.763, 1.828, 6.077], [2.646, 8.802, 8.306], [6.196, 3.572, 2.527], [10.068, 7.909, 10.222], [0.677, 2.416, 1.331], [2.34, 4.106, 10.41], [7.078, 0.918, 9.348], [3.255, 6.411, 6.623], [3.882, 5.552, 1.767], [10.386, 2.948, 8.791], [2.965, 1.734, 9.484], [2.441, 0.033, 4.945], [7.238, 8.623, 10.371], [4.79, 7.63, 0.954], [2.351, 5.026, 5.065], [1.254, 10.261, 10.028], [1.031, 0.231, 2.485], [10.12, 7.486, 7.188], [7.968, 3.36, 4.599], [9.282, 0.787, 0.234], [4.748, 1.269, 3.96], [10.326, 8.103, 2.635], [2.124, 7.664, 1.07], [8.488, 4.291, 0.058], [3.276, 9.099, 3.062], [4.845, 3.64, 4.9], [4.576, 0.116, 7.973], [5.946, 9.187, 3.673], [2.842, 3.858, 7.523], [3.019, 6.229, 9.393], [10.216, 1.972, 6.667], [1.797, 7.396, 4.934], [9.903, 4.743, 4.005], [2.024, 0.83, 7.352], [6.559, 0.884, 2.138]], "Zr": [[1.351, 9.073, 3.917], [8.736, 9.153, 6.204], [0.026, 4.039, 0.201], [7.439, 10.383, 0.549], [0.464, 8.707, 8.682], [9.092, 1.244, 8.62]]}}, "notes_on_the_results": {"known_limit": "Over the 6 cells of amorphous Al₆₄B₂₁Zr₁₅ oxynitride with 14% N, 3 of the 51 B atoms have only two neighbours. The learned potential's fast quench often leaves such atoms, so boron's coordination here, and the properties that depend on it, needn't be a real glass's."}, "run_times": ["melt and quench on the learned potential PET-MAD-S 1.6 (with VASP's single points, to correct its pressure), 6 runs (99 to 101 atoms): 2,576 to 4,483 s each on 4 vCPUs (AMD EPYC, Intel Xeon).", "r²SCAN+rVV10 relaxation in VASP, 6 runs (99 to 101 atoms): 207 to 498 s each on 16 vCPUs (AMD EPYC, Intel Xeon).", "r²SCAN response to a field in VASP, 4 runs (99 to 101 atoms): 538 to 859 s each on 16 vCPUs (AMD EPYC, Intel Xeon).", "r²SCAN+rVV10 force constants in VASP, 4 runs (99 to 101 atoms): 438 to 581 s each on 16 vCPUs (AMD EPYC, Intel Xeon).", "r²SCAN+rVV10 elastic constants in VASP, 6 runs (99 to 101 atoms): 534 to 822 s each on 16 vCPUs (AMD EPYC, Intel Xeon).", "HSE06 levels in VASP, 4 runs (99 to 101 atoms): 117 to 183 s each on 16 vCPUs (AMD EPYC).", "r²SCAN optical spectrum in VASP, 4 runs (99 to 101 atoms): 345 to 392 s each on 16 vCPUs (AMD EPYC, Intel Xeon)."]}